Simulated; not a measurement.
{"formula": "Zr2Zn2GaAl", "space_group": "P-6m2", "property": "orbital make-up of the electronic states", "method": {"name": "r²SCAN, with Löwdin's projections of the states", "program": "our DFT code", "known_error": "In our tests on 61 crystals, our DFT code and VASP agreed within 0.05 eV on a centre and 1 point on a share nine times in ten, but another choice of orbitals often changes a share by 10 to 60% of itself, and typically moves a centre by 0.1 eV, or by 0.3 for an early metal's d and 0.7 for a metal's p."}, "notes": ["Our DFT code projects the states on free atoms' orbitals, made orthogonal by Löwdin's method, and our own script averages over energy, so counts and shares are approximate.", "A shell's centre is the mean energy of the middle 80% of its filled states, over all its element's atoms, and its marks are the means around their 10% and 90% points. Its count includes its share of the bonds, so a formally empty shell has one too.", "In our tests against measurement (in arXiv:1505.05245 and arXiv:2007.11150), r²SCAN put the d states of Zn and Cd 1.6 to 3.2 eV too high.", "Energies are from the Fermi level, and states are counted down to −17 eV. A shell may have gaps between its marks, so its centre is a mean and needn't be a level. Weight in a distant band can pull a mark far out, and the centre too.", "Densities of states are of both spins, and are converged to about 5%, except beside narrow peaks and in dips. Those at the Fermi level are averaged over about 0.1 eV, so beside a steep edge they take in its tail.", "The rest of the states lies in shells that aren't named, such as most elements' outer s, or in no orbital, as between the atoms. Most metals' empty p shells aren't projected on, so their neighbours' counts and shares take in part of that weight."], "values": {"filled_shells": {"Zr 4d": {"electrons_per_atom": 3.4, "centre_eV": -2.01, "lower_mark_eV": -5.8, "upper_mark_eV": -0.4}, "Zn 3d": {"electrons_per_atom": 9.9, "centre_eV": -7.61, "lower_mark_eV": -7.9, "upper_mark_eV": -7.3}, "Ga 4s": {"electrons_per_atom": 1.3, "centre_eV": -7.14, "lower_mark_eV": -9.1, "upper_mark_eV": -3.7}, "Ga 4p": {"electrons_per_atom": 2.9, "centre_eV": -2.87, "lower_mark_eV": -6.6, "upper_mark_eV": -1.0}, "Al 3p": {"electrons_per_atom": 2.8, "centre_eV": -2.73, "lower_mark_eV": -6.6, "upper_mark_eV": -0.9}}, "states_at_the_fermi_level_per_eV_per_atom": 0.35, "mean_states_per_eV_per_atom_in_ranges_from_the_fermi_level": {"−1.5 to 0 eV": 0.54, "−0.3 to 0 eV": 0.39, "0 to 0.3 eV": 0.3, "0 to 1.5 eV": 0.38}, "shares_at_the_fermi_level_percent": {"Zr 4d": 76, "Al 3p": 7, "Ga 4p": 5, "Zn 3d": 2, "the rest": 10}, "states_at_the_fermi_level_per_eV_per_atom_of_its_element": {"Zr 4d": 0.79, "Zn 3d": 0.016, "Ga 4s": 0.006, "Ga 4p": 0.11, "Al 3p": 0.14}}, "structure": {"cell": {"a": 4.29, "c": 6.493}, "sites": [["Zr", "2g", 0, 0, 0.25], ["Zn", "1c", "1/3", "2/3", 0], ["Zn", "1f", "2/3", "1/3", 0.5], ["Ga", "1d", "1/3", "2/3", 0.5], ["Al", "1e", "2/3", "1/3", 0]], "relaxed_in": "r²SCAN", "starting_structure": "a calculated one from the Open Quantum Materials Database"}, "ground_state": {"method": "r²SCAN", "program": "our DFT code", "energy_above_hull_meV_per_atom": 12, "magnetic_order": "none"}, "notes_on_the_results": {"notes": ["Within 1.5 eV of the Fermi level the density of states, per eV and atom and averaged over about 0.1 eV, is highest (0.85) at −0.95 eV. It stays above half of that from −2.63 to −0.63 eV, which reaches beyond those 1.5 eV. Within 1.5 eV of the Fermi level it is lowest (0.23) at +0.45 eV."]}, "run_times": {"this_property": ["Our DFT code, r²SCAN single point with density of states (6 atoms, 600 k-points, 3,240-point k-mesh for the density of states): 43 s on 4 vCPUs (AMD EPYC)."]}}